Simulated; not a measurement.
{"material": "amorphous Zr₅₃Hf₃₄P₁₃", "nominal_atomic_percent": {"Hf": 34.0, "P": 13.0, "Zr": 53.0}, "how_its_cells_were_made": "The learned potential PET-MAD-S 1.6 cooled 6 melts of about 100 atoms (starting temperature 2800 to 3100 K) at 31 to 34 K/ps, with its pressure corrected to DFT's, to 45% of their starting temperature, and then to 300 K in a few ps. VASP, in r²SCAN at one k-point, without spin, then relaxed each glass's atoms and volume at 0 K. So fast a quench leaves more disorder than a real glass has, and the composition may really crystallise or unmix.", "cell": "Number 1 of 5. One cell's values scatter about the glass's.", "atoms_in_the_cell": {"Hf": 33, "P": 12, "Zr": 51}, "structure": {"method": "A learned potential's quench, relaxed in r²SCAN by VASP.", "cubic_cell_side_angstrom": 12.746, "positions_angstrom": {"Hf": [[10.06, 4.37, 8.86], [8.18, 1.37, 7.07], [3.97, 0.63, 11.85], [6.84, 12.52, 9.37], [3.4, 12.25, 9.04], [10.54, 12.71, 5.94], [8.72, 6.34, 7.08], [7.55, 9.89, 0.75], [11.25, 0.11, 12.59], [1.3, 6.49, 4.39], [10.03, 3.61, 5.84], [6.28, 2.46, 4.71], [3.66, 3.43, 12.05], [5.42, 10.01, 8.21], [12.51, 11.07, 7.73], [8.02, 12.56, 11.99], [9.26, 4.77, 12.09], [5.92, 12.56, 1.64], [2.27, 2.15, 9.78], [7.32, 8.64, 5.51], [6.35, 4.92, 10.58], [0.48, 8.85, 5.89], [5.42, 10.93, 11.53], [0.41, 12.7, 10.11], [1.44, 1.52, 3.5], [12.0, 8.43, 3.09], [2.8, 10.84, 6.22], [10.16, 12.16, 9.5], [4.24, 8.29, 5.53], [7.01, 6.91, 0.07], [5.52, 9.98, 3.21], [1.73, 7.62, 10.79], [0.27, 11.39, 4.34]], "P": [[8.2, 9.91, 3.3], [12.35, 1.9, 5.39], [6.68, 2.43, 2.24], [0.09, 8.28, 8.48], [8.87, 1.71, 4.54], [3.59, 2.19, 5.11], [9.43, 2.1, 12.44], [9.88, 10.72, 12.11], [12.5, 7.62, 12.39], [5.63, 10.73, 5.75], [7.61, 8.55, 8.11], [0.14, 12.43, 1.92]], "Zr": [[11.7, 1.83, 8.04], [3.98, 3.56, 7.37], [11.95, 9.76, 10.58], [2.2, 6.67, 7.33], [5.71, 4.74, 1.96], [10.36, 10.96, 2.11], [7.61, 12.12, 4.49], [11.68, 2.65, 10.92], [1.25, 1.6, 0.26], [10.29, 8.87, 8.01], [3.53, 5.38, 9.66], [9.95, 8.15, 12.63], [5.37, 2.25, 9.62], [2.13, 4.27, 1.96], [8.22, 11.09, 7.25], [4.83, 7.22, 2.79], [3.88, 4.87, 4.56], [2.48, 9.42, 8.72], [10.28, 9.74, 5.03], [11.45, 3.09, 1.08], [5.24, 0.45, 6.86], [6.89, 5.65, 4.87], [8.95, 3.96, 2.73], [6.7, 2.53, 12.49], [0.82, 4.96, 12.01], [1.33, 3.81, 6.06], [2.38, 9.23, 3.42], [11.97, 6.11, 6.91], [8.7, 0.91, 1.91], [8.09, 9.92, 10.34], [11.34, 5.98, 1.41], [8.59, 2.28, 9.97], [2.8, 11.91, 1.67], [8.52, 7.45, 2.6], [8.42, 6.85, 10.05], [10.2, 6.36, 4.56], [4.14, 12.51, 4.2], [4.13, 9.09, 0.65], [11.13, 1.18, 3.22], [12.27, 4.18, 3.69], [11.49, 6.55, 10.19], [1.73, 0.85, 6.8], [5.65, 6.74, 7.63], [0.34, 10.0, 0.74], [5.09, 8.03, 10.54], [3.94, 6.18, 12.45], [2.41, 10.67, 11.4], [6.99, 4.0, 7.63], [0.6, 4.43, 9.01], [4.04, 2.1, 2.23], [1.73, 7.15, 1.35]]}}, "density": {"method": "The volume that VASP's r²SCAN gave after the learned potential's quench.", "known_error": "Against 31 measured amorphous metals it was 3% high on average, and its root-mean-square error in a change was 9%.", "g_per_cm3": 8.75}, "resistivity": {"method": "Calculated by the Kubo–Greenwood formula, in r²SCAN without spin, by our plane-wave PAW DFT code, at 500 eV on a shifted 3×3×3 mesh. The formula's delta function is broadened to a half-width of 0.1 eV at 1/e of its height. The conductivity is averaged over the axes. The structure is VASP's relaxed one, with no thermal motion, so the temperature enters only by the Fermi function. Spin–orbit coupling, localisation beyond the cell, and a real sample's impurities, voids and surfaces are left out.", "known_error": "It narrowly missed our bar on 93 measured amorphous metals with under 40% of Mn, Fe and Co. It was about 10% low on average, and the root-mean-square error of the logarithm was 26% (32% among films), against 53% for one constant. By a split made afterwards, the 71 that are based on transition metals give 21% against 28%, with 83% of clearly different pairs in the right order, where our bar is 85%. All ten that measure over 300 µΩ cm came out at 0.4 to 0.7 of that. Only one of the 93 held nitrogen, and none was a boride or phosphide of an early transition metal.", "cautions": ["Some of these results are doubtful; see the notes after them."], "at_300_k_microohm_cm": 185.0, "at_other_broadenings_microohm_cm": {"0.05 eV": 197.0, "0.2 eV": 177.0, "0.4 eV": 171.0}, "notes_on_the_results": {"cautions": ["In this cell, the program found no broadening at which the conductivity is level at 300 K.", "Among the checked alloys that were calculated at 100 to 200 µΩ cm, one constant did as well as this method (22%), so a small difference from another such alloy may not be real."]}}, "density_of_states": {"method": "Our sums over the same levels, in r²SCAN without spin, by our plane-wave PAW DFT code, each broadened by exp(−x²/s²) with s = 0.15 eV, and counting both spins.", "known_error": "It wasn't checked against measurements. A measured Sommerfeld coefficient is larger than the bare one, by the electrons' coupling to vibrations and spins.", "at_the_fermi_level_per_ev_and_atom": 0.93}, "run_times": ["r²SCAN ground state and Kubo–Greenwood sums in our DFT code (96 atoms): 514 s on 16 vCPUs (AMD EPYC)."]}